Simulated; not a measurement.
{"series": "Ions by the loss of AsH3 from InHₙ(AsH3), in the gas", "what_changes": "the number of H ligands, n", "about": "These values are gathered from the members' own records, and the series may have further members that aren't given here. A pair of members is compared in the methods that have both. The methods disagree on it if two put it in opposite orders, each by more than any stated margin, and it's otherwise too close to tell if one is within that margin. Signs are counted likewise. A percentage is null where the mean size is within the margin. Agreement between methods doesn't show that they're right.", "quantities": [{"quantity": "the threshold at 0 K of dissociative ionisation, in eV", "methods_and_checks": ["A threshold is the least energy that an electron has to bring for the parts at rest, with no barrier or resonance calculated, and a negative one means that the step gives out energy. Single points in PySCF, in a triple-zeta basis with diffuse functions (quadruple zeta for CCSD(T)), on ωB97X-D3(BJ) structures, with a shared spin–orbit shift and, unless the value is vertical, zero-point energy. A member may never have been made. Each ion has the lowest form that any start reached. Other isomers weren't searched for, and may lie lower. The check that follows covers only the members that are marked as within it. On 16 measured thresholds of dissociative ionisation (of halomethanes, three hydrides and three carbonyls), ωB97M-V is off by a mean of 0.25 eV (2.1%), which passes the limit of 3% that was set beforehand, as do its trends."], "members": [{"member": "e⁻ + In(AsH3) → In⁺ + AsH3 + 2 e⁻", "ωB97M-V": 5.73, "PBE0-D3(BJ)": 5.93, "r²SCAN-D4": 6.03, "B2GP-PLYP-D3(BJ)": 5.85, "CCSD(T)": 5.73}, {"member": "e⁻ + InH2(AsH3) → InH2⁺ + AsH3 + 2 e⁻", "ωB97M-V": 6.88, "PBE0-D3(BJ)": 7.01, "r²SCAN-D4": 7.09, "B2GP-PLYP-D3(BJ)": 6.97, "CCSD(T)": 6.92}, {"member": "e⁻ + InH3(AsH3) → InH3⁺ (as loosely held pieces) + AsH3 + 2 e⁻", "note": "InH3⁺ has 1 stretched or broken In–H bond (2.45 Å). Without the long bond, its pieces are InH2 (Hirshfeld charge +0.85) and H (Hirshfeld charge +0.15). So this value isn't comparable with an intact ion's.", "ωB97M-V": 9.94, "PBE0-D3(BJ)": 9.81, "r²SCAN-D4": 9.83, "B2GP-PLYP-D3(BJ)": 9.86, "CCSD(T)": 9.92}], "agreement": {"margin": 0.05, "all methods": {"on_each_member's_sign": {"agree": 3, "disagree": 0}, "on_each_pair's_order": {"agree": 3, "disagree": 0}}, "PBE0-D3(BJ) against ωB97M-V": {"on_each_member's_sign": {"agree": 3, "disagree": 0}, "on_each_pair's_order": {"agree": 3, "disagree": 0}, "mean_difference": 0.0667, "mean_absolute_difference_as_percent_of_the_mean_size": 2.0, "mean_absolute_difference_in_changes_between_members_as_percent_of_their_mean_size": 7.8}, "r²SCAN-D4 against ωB97M-V": {"on_each_member's_sign": {"agree": 3, "disagree": 0}, "on_each_pair's_order": {"agree": 3, "disagree": 0}, "mean_difference": 0.133, "mean_absolute_difference_as_percent_of_the_mean_size": 2.7, "mean_absolute_difference_in_changes_between_members_as_percent_of_their_mean_size": 9.7}, "B2GP-PLYP-D3(BJ) against ωB97M-V": {"on_each_member's_sign": {"agree": 3, "disagree": 0}, "on_each_pair's_order": {"agree": 3, "disagree": 0}, "mean_difference": 0.0433, "mean_absolute_difference_as_percent_of_the_mean_size": 1.3, "mean_absolute_difference_in_changes_between_members_as_percent_of_their_mean_size": 4.8}, "CCSD(T) against ωB97M-V": {"on_each_member's_sign": {"agree": 3, "disagree": 0}, "on_each_pair's_order": {"agree": 3, "disagree": 0}, "mean_difference": 0.00667, "mean_absolute_difference_as_percent_of_the_mean_size": 0.3, "mean_absolute_difference_in_changes_between_members_as_percent_of_their_mean_size": 1.4}}}, {"quantity": "the threshold at 0 K of dissociative attachment, with the electron on what remains, in eV", "methods_and_checks": ["A threshold is the least energy that an electron has to bring for the parts at rest, with no barrier or resonance calculated, and a negative one means that the step gives out energy. Single points in PySCF, in a triple-zeta basis with diffuse functions (quadruple zeta for CCSD(T)), on ωB97X-D3(BJ) structures, with a shared spin–orbit shift and, unless the value is vertical, zero-point energy. A member may never have been made. Each ion has the lowest form that any start reached. Other isomers weren't searched for, and may lie lower. Thresholds of attachment aren't checked against measurements."], "members": [{"member": "e⁻ + In(AsH3) → In⁻ + AsH3", "note": "One determinant may give only part of the spin–orbit lowering of the free In⁻, so thresholds that produce it may be too high.", "ωB97M-V": -0.27, "PBE0-D3(BJ)": -0.27, "r²SCAN-D4": -0.33, "B2GP-PLYP-D3(BJ)": -0.12, "CCSD(T)": -0.32}, {"member": "e⁻ + InH2(AsH3) → InH2⁻ + AsH3", "ωB97M-V": -1.13, "PBE0-D3(BJ)": -1.02, "r²SCAN-D4": -1.01, "B2GP-PLYP-D3(BJ)": -1.0, "CCSD(T)": -1.17}, {"member": "e⁻ + InH3(AsH3) → InH3⁻ + AsH3", "ωB97M-V": -0.22, "PBE0-D3(BJ)": -0.24, "r²SCAN-D4": -0.33, "B2GP-PLYP-D3(BJ)": -0.09, "CCSD(T)": -0.26}], "agreement": {"margin": 0.05, "all methods": {"on_each_member's_sign": {"agree": 3, "disagree": 0}, "on_each_pair's_order": {"agree": 2, "disagree": 0, "too_close_to_tell": 1}}, "PBE0-D3(BJ) against ωB97M-V": {"on_each_member's_sign": {"agree": 3, "disagree": 0}, "on_each_pair's_order": {"agree": 2, "disagree": 0, "too_close_to_tell": 1}, "mean_difference": 0.03, "mean_absolute_difference_as_percent_of_the_mean_size": 8.0, "mean_absolute_difference_in_changes_between_members_as_percent_of_their_mean_size": 14.3}, "r²SCAN-D4 against ωB97M-V": {"on_each_member's_sign": {"agree": 3, "disagree": 0}, "on_each_pair's_order": {"agree": 2, "disagree": 0, "too_close_to_tell": 1}, "mean_difference": -0.0167, "mean_absolute_difference_as_percent_of_the_mean_size": 17.9, "mean_absolute_difference_in_changes_between_members_as_percent_of_their_mean_size": 25.3}, "B2GP-PLYP-D3(BJ) against ωB97M-V": {"on_each_member's_sign": {"agree": 3, "disagree": 0}, "on_each_pair's_order": {"agree": 2, "disagree": 0, "too_close_to_tell": 1}, "mean_difference": 0.137, "mean_absolute_difference_as_percent_of_the_mean_size": 25.3, "mean_absolute_difference_in_changes_between_members_as_percent_of_their_mean_size": 2.2}, "CCSD(T) against ωB97M-V": {"on_each_member's_sign": {"agree": 3, "disagree": 0}, "on_each_pair's_order": {"agree": 2, "disagree": 0, "too_close_to_tell": 1}, "mean_difference": -0.0433, "mean_absolute_difference_as_percent_of_the_mean_size": 8.0, "mean_absolute_difference_in_changes_between_members_as_percent_of_their_mean_size": 1.1}}}]}